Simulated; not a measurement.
{"series": "Guests making the same hops into vacancies of amorphous Ru₄₆W₂₈N₂₆, in which only the guest changes", "guest": "La", "host": "amorphous Ru₄₆W₂₈N₂₆", "what": "One La atom on a site of Ru or W, hopping into a vacancy of that site's element beside it. A real glass needn't diffuse by vacancies, which can close up, above all when it's warm.", "method": "Plane-wave PAW DFT in our DFT code, in neutral cells at the host's own lattice, with a Gaussian smearing of 0.1 eV and no vibrational terms. r²SCAN relaxed the atoms to about 0.025 eV/Å, and ran climbing-image elastic bands to 0.06, at the one k-point (¼, ¼, ¼) and without the program's default test that a top has only one unstable direction. Its energies are single points with a search for lower electronic states, on a shifted 2×2×2 mesh, with a smooth cutoff centred on 510 eV, and are extrapolated to no smearing. PBEsol and RPBE have the same structures, scaled to the host's volume in that functional, with no relaxation or search of their own, so a very low barrier can come out negative. They start from r²SCAN's state, or for a foreign guest from V to Ni afresh, with a moment on it.", "search": "The learned potential PET-MAD-S 1.6 tried 24 random vacancies, each with up to three of its nearest like atoms. 22 stayed open at both ends of a hop with a barrier, and each took its easiest such hop. r²SCAN ran 12 of them for the host's own atom, and these are among those that it confirmed. So they aren't a fair sample of all its sites, and probably favour that atom over a guest. A guest starts from that atom's band. The potential also relaxed three bowed paths for it, and r²SCAN ran the lowest that went another way, if that was about as low. Other neighbours' hops, and the vacancy's way back round the guest, weren't tried.", "definitions": "The substitution energy is that of exchanging a host atom for the guest, with both elements as reservoirs. It and the binding count from any lower state to which the host relaxed once its atom was put back (host_settled_by_eV). A vacancy's formation energy is against its own element too. The binding is positive where the guest makes the vacancy cheaper to form. The barrier is the path's top over its start. The activation over the host's own atom is the guest's barrier, less that atom's on the same hop and less the binding. An element's reference is its crystal, relaxed in each functional: double hexagonal close-packed La; hexagonal close-packed Ru; body-centred cubic W. A rate is (kT/h) exp(−barrier/kT), with that prefactor assumed, for a guest that is already at the start. It ignores the hop back, and so is no rate of diffusion. Neighbours lie within 0.45 Å of the sum of the two covalent radii. Charges and volumes are Bader's, and are null where the program warned of unstable basins at or beside the guest, and for Be, whose charges proved erratic. Moments are Hirshfeld's, and in a host that is otherwise no magnet a small one on the cell alone may be an artefact. atoms_near lists those within 3.6 Å of the guest, by their x, y and z from it in Å. band is at the one k-point, and gives each image's distance of the guest from its start in Å, and its energy in eV. Of the other bands, an unfinished one was usually stopped as too high, so its top is no saddle, and one to no well ends under 0.05 eV below its top. band's_warnings are the program's own codes. estimated_change_at_a_relaxed_volume_eV comes from the pressures and the bulk modulus, and isn't included in any value.", "lab_check": "This sort of host hasn't been checked. In metallic glasses, changes between guests in the main method's mean activation over the host's own atom missed those in measured activation energies of diffusion by 105% of their size.", "known_errors": "Sites differ, and one guest's barriers in one host scatter by a median 60% of their mean. A missed path leaves a barrier too high. Twice as many bowed paths from another seed moved 48 barriers by a mean of 0.000 eV (0.0% of their mean size). Going from the one k-point to the mesh moved 1309 barriers of voids and vacancies by a mean of 0.05 eV (5% of their mean size), and a 3×3×3 mesh then moved 16 voids' barriers by a mean of 0.02 eV (1% of their mean size). VASP's r²SCAN, on the same structures, differed from 23 barriers by a mean of 0.005 eV (0.5% of their mean size). The test of a top's order left 13 voids' barriers unchanged, 12 of them in metallic glasses. Three more, in trial cells of nitrides, gave no comparison, as the repeat found a lower start. No larger cell was tried.", "the_host": {"cells": "3 periodic cells with no surface, chosen from four or five for a low energy and no strong Bragg peak, though so small a cell can be partly ordered or demixed. Learned potentials quenched them from the melt (NEP89, under 1 GPa, at about 9 and 30 K/ps; PET-MAD-S 1.6 at about 200 K/ps), with springs to keep hot anions from pairing. The learned PET-MAD-S 1.6 annealed each briefly and kept whichever of 400 or more local disturbances, swaps of unlike atoms among them, lowered it, and r²SCAN relaxed it to about zero stress. Such a glass can still settle further, and a deposited film can be more porous, less pure or crystalline.", "atoms_in_a_cell": {"N": 28, "Ru": 50, "W": 30}, "in_r²SCAN_without_spin": {"density_g_cm3": 13.04, "one_cell's_rough_bulk_modulus_GPa": 260, "states_at_the_Fermi_level_per_eV_and_atom": 0.58, "mean_Bader_charges_e": {"N": -1.32, "Ru": -0.07, "W": 1.34}}}, "over_the_hops": {"on_Ru_sites": {"substitution_energy_eV": {"count": 2, "mean": {"r²SCAN": 0.13, "PBEsol": 0.03, "RPBE": 0.15}, "r²SCAN's_range": [-0.74, 0.99], "r²SCAN's_standard_error": 0.87, "methods'_agreement_beyond_0.05_eV": {"on_each_member's_sign": {"agree": 2, "disagree": 0}, "on_each_pair's_order": {"agree": 1, "disagree": 0}}}, "binding_to_the_vacancy_eV": {"count": 1, "mean": {"r²SCAN": 2.45, "PBEsol": 2.57, "RPBE": 2.16}, "methods'_agreement_beyond_0.05_eV": {"on_each_member's_sign": {"agree": 1, "disagree": 0}}}, "barrier_eV": null, "activation_over_the_host's_own_atom_eV": null}, "on_W_sites": {"substitution_energy_eV": {"count": 2, "mean": {"r²SCAN": -0.15, "PBEsol": -0.04, "RPBE": 0.02}, "r²SCAN's_range": [-0.68, 0.37], "r²SCAN's_standard_error": 0.53, "methods'_agreement_beyond_0.05_eV": {"on_each_member's_sign": {"agree": 2, "disagree": 0}, "on_each_pair's_order": {"agree": 1, "disagree": 0}}}, "binding_to_the_vacancy_eV": null, "barrier_eV": null, "activation_over_the_host's_own_atom_eV": null}}, "hops": [{"hop": 1, "cell": 1, "between_sites_of": "W", "no_barrier": "From both sites the guest relaxed to within 1 Å of one place, so it makes no hop between them.", "left_the_site": "With no vacancy beside it, the guest slid 1.6 Å off the site.", "no_binding": "The guest's places with and without the vacancy are 2.3 Å apart, so the difference between two sites would count as binding.", "doubts": ["At the start, the guest lies over 1 Å from its place in the hop of the host's own atom."], "substitution_energy_eV": {"r²SCAN": -0.68, "PBEsol": -0.58, "RPBE": -0.33}, "barrier_of_the_host's_own_atom_eV": {"r²SCAN": 1.16, "PBEsol": 1.02, "RPBE": 1.23}, "vacancy's_formation_energy_with_no_guest_eV": {"PBEsol": 1.94, "RPBE": 1.07}, "in_r²SCAN": {"with_no_vacancy": {"distance_from_the_site_Å": 1.6, "neighbours": {"N": {"count": 4, "shortest_Å": 2.53, "mean_Å": 2.7}, "Ru": {"count": 10, "shortest_Å": 2.75, "mean_Å": 3.39}, "W": {"count": 4, "shortest_Å": 3.24, "mean_Å": 3.41}}, "charge_e": 1.62, "volume_Å³": 19.5, "moment_μB": 0.0}, "at_the_start": {"neighbours": {"N": {"count": 7, "shortest_Å": 2.51, "mean_Å": 2.67}, "Ru": {"count": 3, "shortest_Å": 3.0, "mean_Å": 3.32}, "W": {"count": 6, "shortest_Å": 3.28, "mean_Å": 3.47}}, "charge_e": 1.89, "volume_Å³": 19.2, "moment_μB": 0.0}}}, {"hop": 2, "cell": 1, "between_sites_of": "W", "no_barrier": "From both sites the guest relaxed to within 1 Å of one place, so it makes no hop between them.", "no_binding": "The guest's places with and without the vacancy are 1.3 Å apart, so the difference between two sites might count as binding.", "doubts": ["Some of these results are doubtful; see the notes after them."], "substitution_energy_eV": {"r²SCAN": 0.37, "PBEsol": 0.5, "RPBE": 0.36}, "barrier_of_the_host's_own_atom_eV": {"r²SCAN": 1.44, "RPBE": 1.39}, "in_r²SCAN": {"with_no_vacancy": {"distance_from_the_site_Å": 0.4, "neighbours": {"N": {"count": 3, "shortest_Å": 2.4, "mean_Å": 2.49}, "Ru": {"count": 9, "shortest_Å": 2.74, "mean_Å": 3.04}, "W": {"count": 5, "shortest_Å": 3.09, "mean_Å": 3.28}}, "charge_e": 1.43, "volume_Å³": 16.3, "moment_μB": 0.0}, "at_the_start": {"neighbours": {"N": {"count": 4, "shortest_Å": 2.22, "mean_Å": 2.49}, "Ru": {"count": 9, "shortest_Å": 2.99, "mean_Å": 3.33}, "W": {"count": 4, "shortest_Å": 3.4, "mean_Å": 3.56}}, "charge_e": 1.76, "volume_Å³": 18.7, "moment_μB": 0.0}}, "notes_on_the_results": {"doubts": ["At the start, a host atom lies over 1 Å from its place in the hop of the host's own atom."]}}, {"hop": 3, "cell": 2, "between_sites_of": "Ru", "no_barrier": "From both sites the guest relaxed to within 1 Å of one place, so it makes no hop between them.", "doubts": ["At the start, the guest lies over 1 Å from its place in the hop of the host's own atom."], "substitution_energy_eV": {"r²SCAN": 0.99, "PBEsol": 1.02, "RPBE": 0.96}, "binding_to_the_vacancy_eV": {"r²SCAN": 2.45, "PBEsol": 2.57, "RPBE": 2.16}, "barrier_of_the_host's_own_atom_eV": {"r²SCAN": 1.18, "PBEsol": 1.12, "RPBE": 1.26}, "vacancy's_formation_energy_with_no_guest_eV": {"r²SCAN": 0.17, "PBEsol": 0.48, "RPBE": 0.08}, "in_r²SCAN": {"with_no_vacancy": {"distance_from_the_site_Å": 0.9, "neighbours": {"N": {"count": 1, "shortest_Å": 2.29, "mean_Å": 2.29}, "Ru": {"count": 10, "shortest_Å": 2.59, "mean_Å": 3.12}, "W": {"count": 6, "shortest_Å": 3.09, "mean_Å": 3.44}}, "charge_e": 1.3, "volume_Å³": 17.5, "moment_μB": 0.0}, "at_the_start": {"neighbours": {"N": {"count": 3, "shortest_Å": 2.3, "mean_Å": 2.57}, "Ru": {"count": 9, "shortest_Å": 2.67, "mean_Å": 3.27}, "W": {"count": 7, "shortest_Å": 3.18, "mean_Å": 3.59}}, "charge_e": 1.48, "volume_Å³": 17.9, "moment_μB": 0.0}}}, {"hop": 4, "cell": 3, "between_sites_of": "Ru", "no_barrier": "From both sites the guest relaxed to within 1 Å of one place, so it makes no hop between them.", "no_binding": "Beside the vacancy the guest led to an arrangement that is lower for the host's own atom too, and that gain would count as binding.", "substitution_energy_eV": {"r²SCAN": -0.74, "PBEsol": -0.96, "RPBE": -0.67}, "barrier_of_the_host's_own_atom_eV": {"r²SCAN": 0.61, "PBEsol": 0.64, "RPBE": 0.46}, "host_settled_by_eV": {"r²SCAN": 0.26}, "in_r²SCAN": {"with_no_vacancy": {"distance_from_the_site_Å": 0.6, "neighbours": {"N": {"count": 2, "shortest_Å": 2.5, "mean_Å": 2.54}, "Ru": {"count": 7, "shortest_Å": 2.72, "mean_Å": 3.08}, "W": {"count": 7, "shortest_Å": 2.9, "mean_Å": 3.34}}, "charge_e": 1.27, "volume_Å³": 17.8, "moment_μB": 0.0}, "at_the_start": {"neighbours": {"N": {"count": 3, "shortest_Å": 2.4, "mean_Å": 2.5}, "Ru": {"count": 9, "shortest_Å": 2.47, "mean_Å": 3.35}, "W": {"count": 7, "shortest_Å": 3.0, "mean_Å": 3.38}}, "charge_e": 1.44, "volume_Å³": 17.6, "moment_μB": 0.0}}}], "run_times": ["r²SCAN relaxations and elastic bands in our DFT code, for a hop into a vacancy, 3 runs (107 atoms): 35 to 79 s each on one H200.", "searches for lower electronic states, and single points in r²SCAN, PBEsol and RPBE, in our DFT code, 6 runs (107 to 108 atoms): 39 to 167 s each on one H200.", "a search for paths on the learned potential PET-MAD-S 1.6, 4 runs (107 atoms): 49 to 963 s each on 4 vCPUs (AMD EPYC).", "r²SCAN relaxations and elastic bands in our DFT code, for a hop into a vacancy, 5 runs (107 atoms): 23 to 45 s each on one H100.", "searches for lower electronic states, and single points in r²SCAN, PBEsol and RPBE, in our DFT code, 10 runs (107 to 108 atoms): 38 to 50 s each on one H100.", "r²SCAN relaxations in our DFT code, of a guest on the host's site, 4 runs (108 atoms): 286 to 656 s each on 8 vCPUs (AMD EPYC 9755, Intel Xeon 6975P-C).", "r²SCAN relaxation of an element's crystal in our DFT code, 3 runs (1 to 4 atoms): 9 to 338 s each on 8 vCPUs (AMD EPYC).", "PBEsol relaxation of an element's crystal in our DFT code, 3 runs (1 to 4 atoms): 7 to 19 s each on 8 vCPUs (AMD EPYC).", "RPBE relaxation of an element's crystal in our DFT code, 3 runs (1 to 4 atoms): 8 to 20 s each on 8 vCPUs (AMD EPYC)."]}